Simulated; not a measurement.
{"material": "amorphous Zn₄₂Sn₂₇Ge₁₈Al₁₃ oxide", "nominal_atomic_percent": {"Al": 5.17, "Ge": 7.16, "O": 60.24, "Sn": 10.74, "Zn": 16.7}, "how_its_cells_were_made": "The learned potential PET-MAD-S 1.6 cooled 6 melts of about 101 atoms (starting temperature 2900 to 3800 K) at 64 to 84 K/ps, with its pressure corrected to DFT's, to 45% of their starting temperature, and then to 300 K in a few ps. VASP, in r²SCAN+rVV10 without spin, then relaxed each glass's atoms and volume at 0 K. Springs kept the hot anions from pairing. So fast a quench leaves more disorder than a real glass has, and the composition may really crystallise or unmix.", "cell": "Number 5 of 6. One cell's values scatter about the glass's.", "atoms_in_the_cell": {"Al": 4, "Ge": 7, "O": 59, "Sn": 11, "Zn": 17}, "structure": {"method": "A learned potential's quench, last relaxed in r²SCAN+rVV10 by our DFT code.", "cubic_cell_side_angstrom": 10.786, "positions_angstrom": {"Al": [[4.82, 9.85, 1.31], [10.78, 2.86, 8.95], [10.37, 4.51, 3.15], [7.43, 0.75, 1.96]], "Ge": [[3.76, 3.28, 7.67], [7.75, 0.06, 9.59], [5.39, 5.47, 9.19], [2.57, 1.88, 5.21], [7.94, 4.17, 5.39], [9.51, 9.47, 3.85], [8.58, 5.86, 0.84]], "O": [[9.2, 6.15, 9.95], [1.26, 10.39, 9.99], [7.68, 2.47, 6.02], [1.25, 7.92, 0.87], [3.5, 2.57, 9.2], [8.67, 7.9, 7.68], [6.5, 1.35, 9.28], [8.99, 2.94, 9.14], [7.25, 5.9, 5.55], [10.77, 10.51, 4.51], [8.95, 0.45, 2.86], [6.54, 9.98, 1.82], [6.74, 9.43, 9.62], [1.43, 6.2, 6.78], [1.91, 5.3, 10.54], [6.48, 5.58, 2.56], [2.84, 7.47, 9.2], [7.38, 7.14, 0.6], [4.21, 9.84, 2.98], [0.85, 2.44, 10.36], [6.26, 3.81, 4.52], [9.19, 4.64, 6.61], [2.48, 3.37, 6.41], [3.86, 5.48, 5.0], [6.47, 1.02, 3.54], [3.15, 8.29, 6.02], [1.19, 5.17, 2.33], [9.6, 5.94, 2.23], [4.02, 10.06, 8.46], [9.9, 8.77, 2.25], [4.19, 5.05, 7.91], [8.17, 4.16, 0.87], [5.07, 2.44, 6.97], [6.44, 2.32, 1.42], [8.75, 0.17, 8.16], [0.31, 4.56, 8.47], [8.8, 3.91, 3.87], [4.53, 8.35, 0.43], [7.89, 9.15, 4.51], [1.14, 2.33, 4.36], [0.47, 4.94, 4.64], [2.82, 2.54, 1.51], [4.22, 0.49, 0.52], [0.95, 0.22, 1.73], [5.6, 10.65, 5.69], [10.02, 7.99, 4.96], [2.56, 0.51, 6.19], [9.36, 9.21, 10.09], [0.03, 2.35, 7.23], [6.75, 4.37, 9.17], [4.66, 5.61, 10.74], [5.42, 7.86, 4.28], [3.68, 6.63, 2.28], [4.03, 2.1, 4.2], [10.61, 3.02, 2.14], [6.05, 7.03, 8.71], [0.79, 8.99, 7.44], [1.67, 7.52, 3.91], [8.28, 0.92, 0.29]], "Sn": [[1.44, 3.76, 0.94], [2.94, 6.91, 0.41], [0.11, 9.56, 0.61], [5.65, 5.87, 4.31], [7.92, 7.78, 9.5], [6.06, 9.77, 3.93], [7.38, 2.81, 10.38], [1.09, 8.01, 5.77], [0.01, 1.24, 3.13], [0.48, 4.25, 6.45], [5.82, 1.88, 5.24]], "Zn": [[8.89, 4.87, 8.51], [3.45, 6.46, 6.64], [3.49, 8.17, 3.67], [1.47, 6.09, 8.79], [5.57, 6.76, 1.36], [9.9, 9.44, 8.04], [8.95, 1.81, 7.21], [4.49, 1.9, 2.1], [0.37, 7.19, 2.48], [2.19, 9.35, 8.71], [7.19, 3.75, 2.62], [2.21, 0.99, 0.29], [3.95, 10.04, 6.49], [4.55, 0.93, 9.35], [4.87, 8.56, 9.24], [2.39, 5.55, 3.77], [8.3, 7.54, 5.83]]}}, "density": {"method": "The volume that VASP's r²SCAN+rVV10 gave after the learned potential's quench.", "known_error": "It was 4% from the measured density (root mean square) in 45 oxide glasses and dense films.", "g_per_cm3": 5.26}, "thermal_conductivity": {"method": "Calculated by the harmonic theory of Allen and Feldman, in r²SCAN+rVV10 without spin, by our plane-wave PAW DFT code. That relaxed the cell's atoms again at its volume, to 0.003 eV/Å, and found its force constants by perturbation theory, at 500 eV and Γ. They were interpolated to 4×4×4 wavevectors, with the long-ranged forces of the Born charges. A mode's diffusivity sums its couplings to the others by the heat flux, and we gave that sum's delta function a Gaussian's standard deviation of 1.1 meV, which is four spacings of the lower half of the modes. The modes have Bose–Einstein statistics, and the structure is frozen at every temperature. Anharmonicity, the long free paths of sound waves, any electrons' heat and a film's interfaces are left out.", "known_error": "It usually reads low, and it failed its check on films. For about 55 bulk oxide glasses at room temperature, it gave a median 0.8 of the measured value, and 0.65 to 1.1 for eight in ten. About a quarter of those were measured as diffusivities, which we multiplied by our own heat capacities. For 19 oxide and nitride films the median was 0.8 too, but that range was 0.5 to 1.6, and it predicted the changes between one laboratory's films no better than assuming none. In–Zn and In–Ga–Zn oxides read 0.45 to 0.75, and no oxide of Hf or Zr could be checked. Other temperatures are nearly unchecked, and the cold values can be much lower still, as Si₃N₄'s was at 100 K.", "at_300_k_w_per_m_k": 0.718, "along_x_y_and_z_at_300_k_w_per_m_k": [0.745, 0.701, 0.709], "by_temperature_w_per_m_k": {"100 K": 0.407, "150 K": 0.533, "200 K": 0.618, "250 K": 0.677, "300 K": 0.718, "400 K": 0.769, "500 K": 0.798, "600 K": 0.815}}, "dielectric_response": {"method": "Perturbation theory in r²SCAN+rVV10 by our DFT code, on a shifted 2×2×2 mesh, with the ions' part from the harmonic modes at Γ. One soft mode can dominate that part in a cell.", "known_error": "These weren't themselves checked against measurements. In 356 oxide cells both constants were a median 2% above those of a method in VASP, whose static constant erred by about 25% against measured oxides. That one was 1.6 to 1.8 times too high for five of nine films with much La or Zr, and only 0.4 to 0.6 of the four highest measured constants, those of Nb₂O₅, SrTa₂O₆, LaLuO₃ and a bismuth borate.", "electronic_dielectric_constant": 3.64, "static_dielectric_constant": 11.1, "mean_born_charges_e": {"Al": 2.77, "Ge": 3.37, "O": -1.93, "Sn": 3.89, "Zn": 2.16}}, "run_times": ["r²SCAN+rVV10 relaxation, perturbation theory with a field and Allen–Feldman sums in our DFT code (98 atoms): 573 s on 16 vCPUs (AMD EPYC)."]}